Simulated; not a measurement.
{"formula": "NiF2", "space_group": "P4_2/mnm", "property": "sound speeds, the Debye temperature, and rough estimates of the thermal conductivity", "method": {"name": "Christoffel's equation for sound, starting from the crystal as relaxed in rVV10", "program": "VASP 6.6.1", "run_in": "rVV10", "by_quantity": ["Debye temperature, longitudinal speed of sound, transverse speed of sound: rVV10, from the elastic constants"], "in_general": "The elastic constants, from strained cells in the ground state's own method, give the speeds and the Debye temperature. Cahill's model gives the conductivity of a glass, and Slack's formula a rough one for the crystal, with no scattering calculated and the anharmonicity guessed from Poisson's ratio. In our test on 51 measured crystals, with r²SCAN's elastic constants, Slack's was typically off by a factor of 2.6, either way. The ground state's own program gives the stresses. Our own scripts fit the elastic constants to them, and apply the published formulas."}, "structure": {"cell": {"a": 4.696, "c": 3.112}, "sites": [["Ni", "2a", 0, 0, 0], ["F", "4f", 0.303, 0.303, 0]], "relaxed_in": "rVV10", "starting_structure": "a measured one from the Crystallography Open Database"}, "values": {"longitudinal_sound_speed_of_a_polycrystal_in_km/s": 5.96, "shear_sound_speed_of_a_polycrystal_in_km/s": 2.77, "Debye_mean_of_the_sound_speeds_in_km/s": 3.02, "highest_sound_speed_in_any_direction_in_km/s": 6.82, "lowest_sound_speed_in_any_direction_in_km/s": 1.4, "acoustic_impedance_of_a_polycrystal_in_MRayl": 27.9, "Debye_temperature_from_the_elastic_constants_in_K": 399, "least_lattice_thermal_conductivity_at_300_K_by_Cahill's_model_in_W/(m_K)": 1.07, "lattice_thermal_conductivity_at_300_K_by_Slack's_formula_in_W/(m_K)": 2.8}, "notes_on_the_results": {"notes": ["Sound, from the elastic constants by VASP's rVV10: in a polycrystal 5.96 km/s lengthwise and 2.77 in shear, from a bulk modulus of 118 GPa, a shear modulus of 35.9 GPa and a density of 4.68 g/cm³. Its acoustic impedance is 27.9 MRayl.", "The three waves' speeds in km/s are 5.33, 4.48 and 2.86 along a; 6.72, 2.86 and 2.86 along c. Over all directions they range from 1.40 to 6.82.", "Debye temperature: 399 K, from a mean speed of 3.02 km/s, which is over the single crystal's directions and weights the slowest waves most.", "Cahill's model gives 1.07 W/(m K) at 300 K for the conductivity that its lattice would have as a glass, which is roughly the least that it could have.", "Slack's formula gives 2.8 W/(m K) at 300 K, for 6 atoms in the primitive cell and a Grüneisen parameter of 2.24, which is only guessed from Poisson's ratio, 0.36. No scattering of phonons was calculated."]}, "run_times": {"this_calculation": ["The learned potential PET-OMat, finite-difference Hessian to precondition DFT's relaxation, 5 runs (6 atoms): 8 to 9 s each on 4 vCPUs (AMD EPYC), summing to 41 s.", "VASP, rVV10 relaxation in a fixed cell for the elastic constants, 5 runs (6 atoms, 250 k-points, spin-polarised): from 66 s (2 steps) to 5.1 min (4 steps) on 16 vCPUs, summing to 14 min.", "Together these used 3.9 vCPU-hours."]}}